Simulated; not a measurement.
{"material": "amorphous Y₆₇Hf₂₆Zr₇ oxynitride with 44% N", "family": "amorphous high-κ oxides", "design": {"base": "Y", "second": "Hf", "second_percent": 26, "third": "Zr", "third_percent": 7, "fourth": null, "fourth_percent": 0, "nitrogen": 44}, "nominal_atomic_percent": {"Hf": 10.99, "N": 25.39, "O": 32.32, "Y": 28.33, "Zr": 2.96}, "method": "One cell of this glass, which learned potentials quenched from the melt and DFT then relaxed. One cell's values scatter about the glass's. Springs kept the hot anions from pairing. So fast a quench leaves more disorder than a real glass has, and the composition may really crystallise or unmix. VASP then calculated the cells in r²SCAN+rVV10 at one k-point, without spin. A cell counts as relaxed if no force is over 0.15 eV/Å. A learned potential proposes how the ions follow a strain or a field, and directions in which it slides are pinned. That can leave one cell's modulus a fifth too high. The moduli are Voigt's averages, an upper bound. Neighbours are counted within 1.32 times the cation's usual distance to its three nearest anions, and their means are over the cations. The mean bond length averages each kind of bond's median. The formation energy is from the elements' crystals and molecules, whose runs had their own cutoff and k-meshes, with no correction. The electrons' responses are plain r²SCAN's. The spectrum is of independent electrons on a finer mesh, with the empty bands raised by HSE06's shift. Tauc's line is fitted where α is 30,000 to 200,000 per cm, and no gap is given where it ends well below the cells' lowest transitions. The index is at 633 nm, from ε∞ in a finite field, with that spectrum's dispersion.", "check_against_measurements": {"summary": "Against measurements on dense films and bulk glasses of oxides and oxynitrides, this method's mean error, and its root-mean-square error in a change, were: density 1% low and 5% (45 cases); Young's modulus 18% low and 21% (29 cases); index 1% high and 3% (34 cases); dielectric constant κ 3% low and 37% (76 cases); Tauc gap 13% low and 23% (31 cases, and 1 with no value). Over amorphous materials of all sorts, they were 1% high and 2% for 50 bond lengths, and 1% high and 13% for 53 coordination numbers. No formation energy or thermal conductivity was compared.", "properties": {"density": {"bar": "met", "least_change_taken_as_resolved": "12%"}, "Young's modulus": {"bar": "missed, with an error in a change of 21% (23% among films), against a bar of 11% and 64% for predicting no change", "least_change_taken_as_resolved": "26%"}, "refractive index": {"bar": "missed, with an error in a change of 4.1% among films, against a bar of 3.5% and 19% for predicting no change", "least_change_taken_as_resolved": "7%"}, "dielectric constant κ": {"bar": "missed, with an error in a change of 37% (45% among films), against a bar of 15% and 90% for predicting no change", "least_change_taken_as_resolved": "57%"}, "Tauc gap": {"bar": "missed, with an error in a change of 23%, against a bar of 9% and 39% for predicting no change", "least_change_taken_as_resolved": "26%"}, "mean bond length": {"bar": "missed, with an error in a change of 2.7% among films, against a bar of 2% and 22% for predicting no change", "least_change_taken_as_resolved": "4%"}, "mean coordination number": {"bar": "missed, with an error in a change of 13% (15% among films), against a bar of 10% and 69% for predicting no change", "least_change_taken_as_resolved": "17%"}}}, "atoms_in_the_cell": {"Hf": 11, "N": 25, "O": 31, "Y": 27, "Zr": 3}, "density_g_per_cm3": 6.376, "youngs_modulus_gpa": 113.369, "mean_coordination": 5.756, "mean_bond_length_angstrom": 2.26, "formation_energy_ev_per_atom": -2.819, "static_dielectric_constant": 23.736, "refractive_index": 2.331, "tauc_gap_ev": 3.357, "bulk_modulus_gpa": 100.761, "shear_modulus_gpa": 43.189, "electronic_dielectric_constant": 5.103, "hse06_gap_between_levels_at_gamma_ev": 3.247, "failures": [], "structure_from_the_learned_potential": {"cubic_cell_side_angstrom": 11.252, "positions_angstrom": {"Hf": [[6.768, 2.087, 11.099], [0.313, 1.973, 0.249], [0.118, 6.965, 9.033], [9.079, 1.026, 9.304], [5.677, 8.199, 7.395], [4.851, 7.474, 10.975], [2.809, 6.072, 8.162], [5.526, 5.106, 6.113], [5.848, 10.762, 9.158], [5.749, 7.978, 4.229], [3.679, 2.0, 0.521]], "N": [[7.367, 0.219, 10.396], [0.829, 8.53, 10.121], [4.643, 4.083, 4.639], [10.719, 2.271, 9.688], [10.641, 3.585, 1.029], [6.815, 6.845, 5.582], [9.994, 10.485, 9.218], [3.631, 3.511, 1.892], [4.54, 9.049, 8.919], [9.568, 6.667, 2.559], [2.232, 4.569, 7.04], [6.972, 2.569, 1.856], [4.08, 6.009, 9.798], [5.038, 3.225, 10.748], [9.411, 3.955, 3.913], [1.326, 7.349, 7.327], [1.156, 5.323, 9.59], [3.324, 1.075, 4.569], [5.412, 0.913, 7.781], [8.507, 1.384, 7.325], [3.828, 9.089, 0.747], [5.264, 3.741, 7.716], [4.452, 0.519, 10.342], [4.971, 9.224, 5.672], [7.824, 3.211, 9.828]], "O": [[7.157, 9.644, 7.783], [4.058, 6.32, 1.326], [6.707, 6.165, 2.913], [7.525, 4.227, 6.195], [10.284, 4.691, 7.442], [0.409, 2.231, 6.217], [1.705, 0.283, 0.416], [9.64, 6.432, 10.184], [1.439, 4.271, 4.271], [1.927, 9.577, 3.873], [1.413, 6.049, 1.611], [9.769, 6.663, 5.312], [6.903, 6.819, 8.465], [9.769, 7.89, 7.95], [4.284, 6.675, 6.791], [2.706, 1.742, 7.65], [9.983, 0.82, 0.764], [4.457, 0.675, 1.945], [6.626, 9.065, 2.73], [1.838, 10.258, 6.594], [10.251, 9.857, 5.56], [9.415, 1.065, 4.587], [9.261, 8.725, 0.382], [0.366, 8.803, 1.875], [6.556, 1.255, 5.21], [0.554, 1.117, 2.99], [6.533, 8.747, 10.997], [6.503, 6.12, 0.135], [1.232, 6.999, 4.303], [3.91, 7.303, 3.869], [2.236, 2.739, 10.475]], "Y": [[0.012, 9.543, 7.622], [2.665, 8.296, 5.587], [10.87, 10.16, 0.155], [5.744, 4.609, 1.582], [2.656, 4.964, 0.003], [2.481, 8.005, 2.188], [10.864, 7.108, 0.717], [8.452, 8.779, 9.547], [8.58, 6.242, 7.142], [9.175, 2.086, 2.541], [1.014, 3.209, 8.372], [5.704, 10.33, 1.093], [2.577, 2.924, 5.59], [10.775, 8.249, 3.927], [2.419, 0.08, 2.728], [9.618, 2.951, 5.936], [6.13, 4.907, 9.495], [2.827, 9.98, 10.252], [5.167, 2.04, 3.605], [3.174, 5.205, 3.35], [11.171, 4.746, 2.778], [0.538, 5.635, 5.951], [3.841, 11.188, 6.346], [9.725, 4.231, 10.278], [7.692, 7.555, 1.399], [0.338, 0.391, 4.991], [8.213, 10.974, 5.885]], "Zr": [[6.696, 2.31, 6.928], [8.4, 5.72, 4.033], [4.219, 2.232, 8.836]]}}, "structure_relaxed_by_dft": {"cubic_cell_side_angstrom": 11.261, "positions_angstrom": {"Hf": [[6.71, 2.041, 11.065], [0.323, 1.989, 0.219], [0.134, 6.984, 9.059], [9.096, 1.01, 9.299], [5.679, 8.216, 7.387], [4.862, 7.439, 11.04], [2.81, 6.071, 8.155], [5.533, 5.114, 6.113], [5.872, 10.796, 9.14], [5.754, 7.983, 4.211], [3.627, 1.944, 0.54]], "N": [[7.434, 0.182, 10.382], [0.856, 8.551, 10.152], [4.684, 4.089, 4.628], [10.714, 2.276, 9.69], [10.665, 3.596, 0.999], [6.829, 6.866, 5.579], [10.028, 10.488, 9.232], [3.623, 3.482, 1.894], [4.519, 9.157, 8.851], [9.588, 6.663, 2.559], [2.235, 4.561, 7.037], [6.979, 2.501, 1.814], [4.077, 6.054, 9.808], [5.008, 3.274, 10.761], [9.413, 3.969, 3.91], [1.319, 7.345, 7.323], [1.166, 5.331, 9.595], [3.347, 1.064, 4.607], [5.387, 0.966, 7.805], [8.507, 1.351, 7.325], [3.828, 9.085, 0.742], [5.236, 3.778, 7.723], [4.603, 0.57, 10.445], [4.973, 9.239, 5.657], [7.798, 3.199, 9.822]], "O": [[7.156, 9.659, 7.779], [4.066, 6.303, 1.336], [6.72, 6.166, 2.899], [7.518, 4.237, 6.231], [10.279, 4.682, 7.437], [0.39, 2.245, 6.21], [1.819, 0.385, 0.452], [9.665, 6.437, 10.207], [1.443, 4.282, 4.28], [1.875, 9.588, 3.893], [1.417, 6.041, 1.611], [9.785, 6.679, 5.31], [6.906, 6.833, 8.465], [9.78, 7.889, 7.981], [4.288, 6.685, 6.799], [2.689, 1.744, 7.671], [10.053, 0.812, 0.801], [4.441, 0.644, 1.984], [6.641, 9.068, 2.715], [1.817, 10.262, 6.597], [10.228, 9.858, 5.565], [9.412, 1.059, 4.581], [9.274, 8.73, 0.379], [0.369, 8.812, 1.873], [6.576, 1.278, 5.232], [0.567, 1.151, 3.04], [6.526, 8.737, 10.999], [6.507, 6.094, 0.149], [1.225, 7.011, 4.309], [3.907, 7.309, 3.869], [2.237, 2.743, 10.451]], "Y": [[11.256, 9.541, 7.616], [2.662, 8.317, 5.59], [10.875, 10.153, 0.157], [5.753, 4.567, 1.584], [2.673, 4.944, 11.256], [2.476, 8.002, 2.204], [10.891, 7.11, 0.723], [8.447, 8.801, 9.555], [8.592, 6.254, 7.144], [9.199, 2.07, 2.535], [0.998, 3.206, 8.358], [5.713, 10.356, 1.077], [2.567, 2.917, 5.589], [10.792, 8.273, 3.943], [2.412, 0.089, 2.774], [9.599, 2.943, 5.934], [6.146, 4.914, 9.514], [2.837, 9.98, 10.257], [5.182, 2.023, 3.614], [3.192, 5.189, 3.348], [11.196, 4.723, 2.775], [0.527, 5.628, 5.935], [3.829, 11.2, 6.397], [9.715, 4.232, 10.259], [7.701, 7.558, 1.386], [0.311, 0.384, 5.012], [8.17, 10.97, 5.864]], "Zr": [[6.706, 2.321, 6.964], [8.412, 5.741, 4.033], [4.203, 2.306, 8.85]]}}, "run_times": ["melt and quench on the learned potential PET-MAD-S 1.6 (with VASP's single points, to correct its pressure), 6 runs (97 to 104 atoms): 6,343 to 9,813 s each on 4 vCPUs (AMD EPYC).", "r²SCAN+rVV10 relaxation in VASP, 6 runs (97 to 104 atoms): 430 to 2,096 s each on 16 vCPUs (AMD EPYC, Intel Xeon).", "r²SCAN response to a field in VASP, 4 runs (97 to 104 atoms): 2,278 to 3,383 s each on 16 vCPUs (AMD EPYC).", "r²SCAN+rVV10 force constants in VASP, 4 runs (97 to 104 atoms): 646 to 1,517 s each on 16 vCPUs (AMD EPYC, Intel Xeon).", "r²SCAN+rVV10 elastic constants in VASP, 6 runs (97 to 104 atoms): 936 to 1,872 s each on 16 vCPUs (AMD EPYC, Intel Xeon).", "HSE06 levels in VASP, 4 runs (97 to 104 atoms): 364 to 566 s each on 16 vCPUs (AMD EPYC, Intel Xeon).", "r²SCAN optical spectrum in VASP, 4 runs (97 to 104 atoms): 714 to 1,398 s each on 16 vCPUs (AMD EPYC, Intel Xeon)."]}